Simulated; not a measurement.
{"formula": "IrPCl2", "space_group": "P3m1", "property": "one free layer's structure and bands, and the energy to peel it off the crystal", "method": {"name": "r²SCAN+rVV10, with HSE06 for the gap that is marked so", "program": "dft", "known_error": "In our tests its exfoliation energies lay within the wide scatter of measurements for three crystals and 35% under the one measurement for a fourth, the gaps of 11 monolayers were on average a fifth narrower than tunnelling spectra give on a substrate (which itself narrows them), and the ionisation energies of three dichalcogenides were within 0.15 eV of the usual values on a substrate, so that with the narrow gaps their affinities came out 0.4 to 0.6 eV too large, while wide-gap BN's ionisation energy was 1.5 eV too small. Those tests were all without HSE06."}, "notes": ["A layer's two faces differ, and the crystal's layers all point one way, so the free layer's energy includes that of the field across it, which the crystal lacks.", "Here k is in the reciprocal vectors of the layer's cell.", "The layer is polar, so its ionisation energies and affinities are for its lower face and then its upper one, by the heights in its structure.", "The layer's other figures leave out spin–orbit coupling.", "The shortest contact between the crystal's layers is Cl–Cl.", "The layer was relaxed with about 14 Å of vacuum between its images, keeping its symmetry, and wasn't tested for distortions or unstable vibrations. Its cell is converged to about 0.3% by its stress, with any steps made between relaxations in fixed cells.", "The space group and the ground state are the bulk crystal's, as are the sizes of the errors in the later notes, though their warnings about the method hold for the layer too.", "The remaining notes are on the crystal's structure and ground state.", "In our tests on compounds of Rh, Ir, Pd, Pt or Au with oxygen or a halogen, the gap in r²SCAN+rVV10 was typically 30 to 50% narrower than HSE06's, which may itself be too wide.", "With spin–orbit coupling a gap in r²SCAN+rVV10 is usually too narrow, so it needn't be nearer the real one than the gap without."], "caution": "Some of these results are doubtful; see the notes after them.", "values": {"exfoliation_energy_meV_per_Å2": 16.9, "exfoliation_energy_meV_per_atom": 44, "layer_band_gap_eV": 2.86, "layer_gap_is_direct": false, "layer_least_direct_gap_eV": 3.14, "layer_valence_top_at": "a point near k = (0.26, 0.1)", "layer_conduction_bottom_at": "K", "layer_band_gap_hse06_eV": 3.72, "layer_band_gap_with_spin_orbit_eV": 2.5, "layer_ionisation_energy_eV": [7.04, 6.62], "layer_electron_affinity_eV": [4.18, 3.77], "layer_step_in_vacuum_level_eV": 0.41, "layer_magnetic_order": "none", "layer_thickness_between_outermost_nuclei_Å": 4.67, "layer_strain_when_freed_percent": 0.0, "layer_spacing_in_the_crystal_Å": 7.61, "shortest_contact_between_layers_Å": 3.56}, "structure": {"free_layer": {"layer_group_in_its_standard_setting": "p3m1", "cell": {"a": 3.486, "b": 3.486, "gamma": 120.0}, "columns": ["element", "x", "y", "height_Å"], "atoms": [["Ir", 0.3333, 0.6667, -0.704], ["P", 0.0, 0.0, 0.309], ["Cl", 0.6667, 0.3333, -2.334], ["Cl", 0.0, 0.0, 2.334]], "relaxed_in": "r²SCAN+rVV10"}, "bulk_crystal": {"cell": {"a": 3.486, "c": 7.612}, "sites": [["Ir", "1a", 0, 0, 0], ["P", "1b", "1/3", "2/3", 0.1333], ["Cl", "1b", "1/3", "2/3", 0.3989], ["Cl", "1c", "2/3", "1/3", 0.7853]], "relaxed_in": "r²SCAN+rVV10", "starting_structure": "a calculated one from the Alexandria database"}}, "ground_state": {"method": "r²SCAN+rVV10", "program": "dft", "energy_above_hull_meV_per_atom": 0, "magnetic_order": "none"}, "notes_on_the_results": {"notes": ["Where the edges lie is less sure than the gap, since other valleys may come close.", "In HSE06, by the DFT code, at the same positions and without spin–orbit coupling or a dipole correction, the layer's gap is 3.72 eV, indirect by 0.27 eV. The crystal's gap in HSE06 is 3.47 eV.", "In the DFT code's r²SCAN+rVV10, with no dipole correction, the layer's gap is 2.50 eV with spin–orbit coupling and 2.86 eV without."]}, "run_times": {"this_property": ["r²SCAN+rVV10 single point, 7 runs (4 atoms): from 4 s to 10 s (both of those: 196 k-points) on 4 vCPUs (AMD EPYC), summing to 39 s.", "r²SCAN+rVV10 relaxation in a fixed cell, 2 runs (4 atoms, 49 k-points, cell with vacuum, 6 steps): 6 to 9 s each on 4 vCPUs (AMD EPYC).", "r²SCAN+rVV10 single point with band energies, 6 runs (4 atoms, 49 k-points, cell with vacuum): from 6 s (bands at 38 k-points) to 12 s (bands at 45 k-points) on 4 vCPUs (AMD EPYC), summing to 51 s.", "HSE06 single point with band energies, 2 runs (4 atoms): 15 s (144 k-points, bands at 4 k-points) and 19 s (98 k-points, bands at 5 k-points, cell with vacuum) on 16 vCPUs (AMD EPYC).", "r²SCAN+rVV10+SOC single point with band energies (4 atoms, 36 k-points, bands at 13 k-points, cell with vacuum): 9 s on 4 vCPUs (AMD EPYC).", "r²SCAN+rVV10+SOC single point with band energies (4 atoms, 36 k-points, with a search for the band edges over many further k-points, cell with vacuum): 9 s on 16 vCPUs (AMD EPYC).", "Together these used 19 vCPU-minutes."]}}